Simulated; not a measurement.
{"title": "First ligand exchange, on hydroxylated monoclinic ZrO₂(001), with 7.5 bridging OH per nm²: Ti(OiPr)₄ binds at O–H and loses OiPr as iPrOH", "sort": "first ligand exchange", "process": "Steps of this sort occur in a precursor's half-cycle of atomic layer deposition. These molecules and this surface are one of many combinations that were calculated for comparison, and need not be a working process.", "equation": "O–H* + Ti(OiPr)₄ → O–Ti(OiPr)₃* + iPrOH", "notation": "A star marks what is bound to the surface. OiPr is isopropoxo.", "surface": "hydroxylated monoclinic ZrO₂(001), with 7.5 bridging OH per nm²", "molecules": ["Ti(OiPr)₄, tetraisopropoxotitanium (TTIP)", "iPrOH, isopropanol"], "series": [{"series": "on several surfaces: Ti(OiPr)₄ binds at X–H and loses OiPr as iPrOH", "what_changes": "the surface", "here": "hydroxylated monoclinic ZrO₂(001), with 7.5 bridging OH per nm²"}, {"series": "on hydroxylated monoclinic ZrO₂(001), with 7.5 bridging OH per nm²: TiL₄ binds at O–H and loses L as HL", "what_changes": "the ligand L", "here": "OiPr"}, {"series": "on hydroxylated monoclinic ZrO₂(001), with 7.5 bridging OH per nm²: Ti(OiPr)₄ loses one OiPr after another, the first as it arrives from the gas", "what_changes": "the number of ligands already lost", "here": 0}], "method": {"slab": "The slab was cut from the bulk crystal, with 4 trilayers, of which the lowest is held. Water was split on it, at places that were sought with the learned potential PET-MAD and ranked in r²SCAN+rVV10. Its back has the same ending, which is held too. The cell has r²SCAN+rVV10's own lattice constants. For this record DFT relaxed all but the 36 held atoms of the slab's 120 (Zr₃₂H₁₆O₇₂), in a periodic cell of 10.26 by 10.46 Å at 90° (1.07 nm²) that is 30 Å high.", "dft": "Plane-wave PAW DFT in our DFT code, with a cutoff of 540 eV (around which the plane waves fade out), the Γ point alone, Gaussian smearing of 0.01 eV and a dipole correction. Each gas is one molecule in a box, at the same cutoff. Structures were converged on r²SCAN+rVV10's own forces, to 0.03 eV/Å unless a doubt says otherwise, by our optimiser, in which a learned potential only chooses the next point. Each energy is then a single point with a search for lower electronic states, magnetic ones included. The values in HSE06-D3(BJ), rev-vdW-DF2, RPBE and ωB97M-V are such single points on r²SCAN+rVV10's structures, and not those methods' own minima or saddles. RPBE has no dispersion term, so can put a state that dispersion binds, as it does a large adsorbed molecule, far too high.", "search": "Paths were searched with the potential PET-MAD (PET-MAD-S 1.6, learned from r²SCAN without spin), with D3(BJ) added. From 28 choices of reacting atoms it relaxed 318 poses with the bonds half made, tried to climb from 36 of them to saddles, and drove the bonds from 20 other starts, and found 35 paths, repeats included. The choices were of these sorts: at an OH bonded to two Zr, with that group's own hydrogen; at an OH bonded to two Zr, with the proton of a neighbour, an OH bonded to two Zr; at an O atom bonded to two Zr, with the proton of a neighbour, an OH bonded to two Zr; at an OH bonded to two Zr, with that group's own hydrogen, from a start that also touches an OH bonded to two Zr; at an OH bonded to two Zr, with that group's own hydrogen, from a start that also touches an O atom bonded to two Zr. A second learned potential made 192 further searches for saddles and relaxed 200 poses of the adsorbed gas. The path that is given began as the second potential's proposal. 9 of the lowest paths were then tried in DFT. The record gives one that runs downhill from the gas if there is one, and otherwise the lowest, preferring those without side reactions. Each saddle has a negative curvature in DFT, and was followed down on both sides. A lower path, or another reaction altogether, may exist. Any barrier between the gas and the path's start wasn't searched for in DFT.", "zero_point_terms": "They are harmonic, from the vibrations of 14 atoms at and around the reacting bonds, with all the others held. Each is for r²SCAN+rVV10's own states, and needn't suit a method whose value is between others. None is given for a value whose free molecule isn't wholly among those atoms.", "warnings": "The optimiser's points go through the program's interface for dynamics, which can warn of a trajectory's energy whenever the search jumps to an unrelated structure. A real change of electronic state at a given structure shows against its single point, and is then listed as a doubt."}, "known_errors": ["This sort of step missed our check against measurements. Against 4 measured apparent activation energies, of silanes with silica's OH and of water with Al–CH₃, with zero-point terms added, r²SCAN+rVV10 was off by 0.27 eV on average (31% of their mean size), and too low in 2. On the same structures the error was 0.26 eV (30%) in HSE06-D3(BJ), 0.28 eV (33%) in rev-vdW-DF2, 0.48 eV (56%) in RPBE. Of 5 differences over 0.3 eV between those cases, r²SCAN+rVV10 had the right sign in 3, and was off by 0.45 eV (55%) on average. One reference was measured in supercritical CO₂, and one is our slope through two measured rates. No barrier of a metal precursor, or on a nitride, was checked. As a rough test of energies, one molecule's ligand exchanges in r²SCAN+rVV10 released this share of a whole cycle's measured heat, which includes the film's condensation: 72% for Al₂O₃.", "In 97 random steps of this kind, searched with one potential, a second search with twice the tries found a path more than 0.1 eV lower, or one with no barrier, in 16, where barriers averaged 0.9 eV. Three slower ones hadn't ended, and neither search can find a mechanism that wasn't among its routes.", "On our structures, mostly of non-metals, VASP's single points repeated 133 of r²SCAN+rVV10's barriers to 0.008 eV on average (1% of their mean size), and 159 reaction energies to 0.012 eV (1%). A finer k-mesh moved such values by under 0.01 eV on average (under 1%), and by 0.17 eV at most.", "Energies are electronic ones, extrapolated to no smearing, with no zero-point, thermal or entropy terms and no spin–orbit coupling. They hold for this slab and coverage, and the slab's size wasn't varied for this case."], "doubts": ["Some of these results are doubtful; see the notes after them."], "reacting_bonds": {"site_and_mechanism": "at an OH bonded to two Zr, with the proton of a neighbour, an OH bonded to two Zr", "bonds_to_form": ["H110–O136", "Ti121–O114"], "bonds_to_break": ["O103–H110"], "bonds_free_to_break_or_stay": ["Ti121–O136"]}, "outcome": "One saddle was found on the path. The path's largest rise is from the adsorbed complex to the products apart.", "values": [{"quantity": "barrier", "definition": "The energy of the saddle less that of the adsorbed complex. The path itself starts 0.13 eV above the latter, and no barrier between those two was calculated.", "eV": {"r²SCAN+rVV10": 0.19, "HSE06-D3(BJ)": 0.21, "rev-vdW-DF2": 0.14, "RPBE": 0.2, "ωB97M-V": 0.25}, "agreement": "The slab's 4 methods with dispersion span 0.11 eV, or 58% of r²SCAN+rVV10's value.", "zero_point_term_to_add_eV": {"r²SCAN+rVV10": -0.07}}, {"quantity": "saddle's energy from the gas", "definition": "The energy of the saddle less that of the reactants apart. It's negative where the saddle lies below the gas's level.", "eV": {"r²SCAN+rVV10": -2.26, "HSE06-D3(BJ)": -2.36, "rev-vdW-DF2": -1.79, "RPBE": 1.3, "ωB97M-V": -2.36}, "agreement": "The slab's 4 methods with dispersion agree on the sign, and span 0.57 eV, or 25% of r²SCAN+rVV10's value. RPBE, without dispersion, has the opposite sign to r²SCAN+rVV10."}, {"quantity": "reverse barrier", "definition": "The energy of the saddle less that of the path's end.", "eV": {"r²SCAN+rVV10": 0.0, "HSE06-D3(BJ)": 0.0, "rev-vdW-DF2": 0.01, "RPBE": 0.04, "ωB97M-V": 0.02}, "agreement": "The slab's 4 methods with dispersion span 0.02 eV.", "zero_point_term_to_add_eV": {"r²SCAN+rVV10": -0.06}}, {"quantity": "largest rise", "definition": "Each method's own largest rise from one state to a later one, between the reactants and the products, among the states that it calculated. In r²SCAN+rVV10 it's from the adsorbed complex to the products apart.", "eV": {"r²SCAN+rVV10": 1.41, "HSE06-D3(BJ)": 1.32, "rev-vdW-DF2": 1.13, "RPBE": 1.3, "ωB97M-V": 1.47}, "agreement": "The slab's 4 methods with dispersion span 0.34 eV, or 24% of r²SCAN+rVV10's value."}, {"quantity": "adsorption energy", "definition": "The energy of the adsorbed complex less that of the reactants apart. It's negative where the gas binds, before it reacts. Only places near the reacting sites were searched.", "eV": {"r²SCAN+rVV10": -2.44, "HSE06-D3(BJ)": -2.57, "rev-vdW-DF2": -1.93, "RPBE": 1.1, "ωB97M-V": -2.61}, "agreement": "The slab's 4 methods with dispersion agree on the sign, and span 0.68 eV, or 28% of r²SCAN+rVV10's value. RPBE, without dispersion, has the opposite sign to r²SCAN+rVV10."}, {"quantity": "reaction energy", "definition": "The energy of the products apart less that of the reactants apart. It's negative where the step releases energy. The surface after was relaxed from this path's end, and may not be in its lowest form.", "eV": {"r²SCAN+rVV10": -1.04, "HSE06-D3(BJ)": -1.25, "rev-vdW-DF2": -0.8, "RPBE": 0.78, "ωB97M-V": -1.13}, "agreement": "The slab's 4 methods with dispersion agree on the sign, and span 0.45 eV, or 43% of r²SCAN+rVV10's value. RPBE, without dispersion, has the opposite sign to r²SCAN+rVV10."}, {"quantity": "reaction energy to the lowest product found", "definition": "The same equation's energy, to the lowest product of a separate search over sites and conformers, which a learned potential proposed and DFT relaxed. No path to that product was calculated. This case's series take this value. Its route or site, before it relaxed: at an OH bonded to two Zr, with the proton of a neighbour, an OH bonded to two Zr. In it O103 is bonded to Ti121, Zr94 and Zr99; O114 is bonded to H117, Ti121, Zr97 and Zr94; Ti121 is bonded to O147, O125, O158, O103, O114 and O105.", "eV": {"r²SCAN+rVV10": -2.33, "HSE06-D3(BJ)": -2.49, "rev-vdW-DF2": -1.92, "RPBE": 0.13, "ωB97M-V": -2.51}, "agreement": "The slab's 4 methods with dispersion agree on the sign, and span 0.59 eV, or 25% of r²SCAN+rVV10's value. RPBE, without dispersion, has the opposite sign to r²SCAN+rVV10."}, {"quantity": "reaction energy before anything leaves", "definition": "The energy of the path's end less that of the reactants apart.", "eV": {"r²SCAN+rVV10": -2.26, "HSE06-D3(BJ)": -2.36, "rev-vdW-DF2": -1.81, "RPBE": 1.26, "ωB97M-V": -2.38}, "agreement": "The slab's 4 methods with dispersion agree on the sign, and span 0.57 eV, or 25% of r²SCAN+rVV10's value. RPBE, without dispersion, has the opposite sign to r²SCAN+rVV10."}, {"quantity": "desorption energy of what leaves", "definition": "The energy of the products apart less that of the path's end. It includes the surface's relaxation afterwards, and no barrier to it was searched for.", "eV": {"r²SCAN+rVV10": 1.23, "HSE06-D3(BJ)": 1.12, "rev-vdW-DF2": 1.01, "RPBE": -0.48, "ωB97M-V": 1.24}, "agreement": "The slab's 4 methods with dispersion agree on the sign, and span 0.23 eV, or 19% of r²SCAN+rVV10's value. RPBE, without dispersion, has the opposite sign to r²SCAN+rVV10."}], "rate_constants": {"about": "log₁₀ of rates in s⁻¹ over one saddle at one site, by harmonic transition-state theory. Each takes its method's energies, and r²SCAN+rVV10's quantum vibrations of the atoms that the zero-point terms cover, with those under 50 cm⁻¹ raised to that. The spread is that of the methods with dispersion. It isn't the whole error, since tunnelling, other paths, anharmonic motion and the other atoms' entropy are left out. None is given where a barrier is too low for the theory, or from a molecule that the method binds by under 3kT. They haven't been checked against measurements, and aren't rates of growth or etching.", "tables": [{"of": "From the adsorbed complex over the saddle. The molecule can desorb instead, so this doesn't rank gases by how readily they react. The products lie above this saddle, so the whole step can be far slower.", "rates": [{"celsius": 100, "log10_per_second": {"r²SCAN+rVV10": 10.9, "HSE06-D3(BJ)": 10.6, "rev-vdW-DF2": 11.5, "RPBE": null, "ωB97M-V": 10.0}, "spread_in_decades": 1.5}, {"celsius": 200, "log10_per_second": {"r²SCAN+rVV10": 11.2, "HSE06-D3(BJ)": 11.0, "rev-vdW-DF2": 11.7, "RPBE": null, "ωB97M-V": 10.5}, "spread_in_decades": 1.2}, {"celsius": 300, "log10_per_second": {"r²SCAN+rVV10": 11.4, "HSE06-D3(BJ)": 11.2, "rev-vdW-DF2": 11.8, "RPBE": null, "ωB97M-V": 10.9}, "spread_in_decades": 0.9}, {"celsius": 400, "log10_per_second": {"r²SCAN+rVV10": 11.5, "HSE06-D3(BJ)": 11.4, "rev-vdW-DF2": 11.9, "RPBE": null, "ωB97M-V": 11.1}, "spread_in_decades": 0.8}]}]}, "states": {"about": "All of these are r²SCAN+rVV10's, unless a key names another method. An atom's number is its place in the cell, and a bonded neighbour is any atom within about 1.3 times the sum of the covalent radii, which at a saddle can be a mere contact. Energies count from the surface before the step, with any arriving gas far away. An imaginary wavenumber is from DFT's curvature along a direction that the optimiser's model gave, so its size is a lower limit. Stiff vibrations are the harmonic ones above 1300 cm⁻¹, of the atoms around the reacting bonds alone. A slab's gap and edges are those of the whole thin slab at its k-points, surface states and underside included, so they aren't the material's own. Where a molecule has no bound empty level, its LUMO is a state of its box. The dipole is the whole cell's, and is positive where its positive end is on top.", "in_order": [{"state": "the surface before the step", "is": "a minimum", "lengths_Å": {"O103–H110": 0.97}, "stiff_vibrations_per_cm": [3573, 3840], "bonded_neighbours_Å": {"O103": "H110 0.97, Zr99 2.17, Zr94 2.20", "H110": "O103 0.97", "O114": "H117 0.96, Zr97 2.16, Zr94 2.22"}, "bader_charges_e": {"O103": -1.32, "H110": 0.62, "O114": -1.28}, "gap_eV": {"r²SCAN+rVV10": 4.4, "HSE06-D3(BJ)": 5.53}, "band_edges_from_the_vacuum_eV": {"r²SCAN+rVV10": {"highest_filled": -7.09, "lowest_empty": -2.69}, "HSE06-D3(BJ)": {"highest_filled": -7.85, "lowest_empty": -2.32}}, "dipole_e_Å": -0.02}, {"state": "the arriving gas", "is": "a molecule of TiC₁₂H₂₈O₄", "lengths_Å": {"Ti121–O136": 1.8}, "stiff_vibrations_per_cm": [1306, 1348, 2973], "bonded_neighbours_Å": {"Ti121": "O125 1.80, O136 1.80, O147 1.81, O158 1.81", "O136": "C134 1.41, Ti121 1.80"}, "bader_charges_e": {"Ti121": 2.26, "O136": -1.17}, "homo_lumo_gap_eV": {"r²SCAN+rVV10": 4.69, "HSE06-D3(BJ)": 5.96}}, {"state": "the adsorbed complex", "is": "a minimum off the path, the lowest that was found with the gas whole, which may lie at another site", "energy_eV": -2.44, "lengths_Å": {"Ti121–O136": 1.9, "Ti121–O107": 1.95, "O158–Zr99": 2.21}, "stiff_vibrations_per_cm": [1309, 1362, 2995, 3492, 3830], "bonded_neighbours_Å": {"Zr99": "O89 2.08, O107 2.09, O103 2.13, O88 2.15, O116 2.15, O158 2.21, O83 2.28", "O107": "Ti121 1.95, Zr95 2.08, Zr99 2.09", "Ti121": "O125 1.81, O147 1.84, O136 1.90, O107 1.95, O158 2.09", "O136": "C134 1.43, Ti121 1.90", "O158": "C156 1.45, Ti121 2.09, Zr99 2.21"}, "bader_charges_e": {"Zr99": 2.7, "O107": -1.29, "Ti121": 2.31, "O136": -1.16, "O158": -1.22, "sum over the atoms from the gas": -0.06}, "gap_eV": {"r²SCAN+rVV10": 3.9, "HSE06-D3(BJ)": 5.05}, "dipole_e_Å": 0.32, "other_bonds_since_the_reactants": "Zr99–O158 and O107–Ti121 formed"}, {"state": "the path's start", "is": "a minimum", "energy_eV": -2.32, "lengths_Å": {"H110–O136": 1.47, "Ti121–O114": 2.29, "O103–H110": 1.03, "Ti121–O136": 1.92}, "other_bonds_since_the_reactants": "Zr97–O158 and O105–Ti121 formed"}, {"state": "the saddle", "is": "a saddle", "energy_eV": -2.26, "lengths_Å": {"H110–O136": 1.15, "Ti121–O114": 2.23, "O103–H110": 1.25, "Ti121–O136": 2.01}, "angles_deg": {"O103–H110–O136": 175, "Ti121–O136–H110": 106, "O136–Ti121–O114": 81}, "imaginary_wavenumber_per_cm": 210, "stiff_vibrations_per_cm": [1328, 1385, 1526, 3013, 3770], "bonded_neighbours_Å": {"O103": "H110 1.25, Zr94 2.04, Zr99 2.09", "H110": "O136 1.15, O103 1.25", "O114": "H117 0.96, Zr97 2.22, Zr94 2.36, Ti121 2.23", "Ti121": "O125 1.79, O147 1.83, O158 1.99, O136 2.01, O105 2.09, O114 2.23", "O136": "H110 1.15, C134 1.44, Ti121 2.01"}, "bader_charges_e": {"O103": -1.31, "H110": 0.63, "O114": -1.29, "Ti121": 2.33, "O136": -1.21}, "gap_eV": {"r²SCAN+rVV10": 3.68, "HSE06-D3(BJ)": 4.94}, "dipole_e_Å": 0.33, "other_bonds_since_the_reactants": "Zr97–O158 and O105–Ti121 formed"}, {"state": "the path's end", "is": "a minimum", "energy_eV": -2.26, "lengths_Å": {"H110–O136": 1.07, "Ti121–O114": 2.22, "O103–H110": 1.37, "Ti121–O136": 2.06}, "stiff_vibrations_per_cm": [1325, 1366, 1506, 1892, 3021, 3765], "bonded_neighbours_Å": {"O103": "Zr94 2.02, Zr99 2.07", "H110": "O136 1.07", "O114": "H117 0.96, Zr97 2.21, Zr94 2.38, Ti121 2.22", "Ti121": "O125 1.79, O147 1.83, O158 1.97, O136 2.06, O105 2.08, O114 2.22", "O136": "H110 1.07, C134 1.44, Ti121 2.06"}, "bader_charges_e": {"O103": -1.3, "H110": 0.64, "O114": -1.29, "Ti121": 2.33, "O136": -1.22}, "gap_eV": {"r²SCAN+rVV10": 3.66, "HSE06-D3(BJ)": 4.93}, "dipole_e_Å": 0.37, "other_bonds_since_the_reactants": "Zr97–O158 and O105–Ti121 formed"}, {"state": "the surface after the step", "is": "a minimum", "lengths_Å": {"Ti121–O114": 2.11}, "stiff_vibrations_per_cm": [3765], "bonded_neighbours_Å": {"O103": "Zr94 2.00, Zr99 2.03", "O114": "H117 0.97, Ti121 2.11, Zr97 2.22, Zr94 2.30", "Ti121": "O125 1.80, O147 1.81, O158 1.89, O105 1.95, O114 2.11"}, "bader_charges_e": {"O103": -1.29, "O114": -1.28, "Ti121": 2.29}, "gap_eV": {"r²SCAN+rVV10": 3.74, "HSE06-D3(BJ)": 4.98}, "band_edges_from_the_vacuum_eV": {"r²SCAN+rVV10": {"highest_filled": -6.39, "lowest_empty": -2.65}, "HSE06-D3(BJ)": {"highest_filled": -7.17, "lowest_empty": -2.19}}, "dipole_e_Å": 0.28, "other_bonds_since_the_reactants": "Zr97–O158 and O105–Ti121 formed"}, {"state": "the leaving gas", "is": "a molecule of C₃H₈O", "lengths_Å": {"H110–O136": 0.96}, "stiff_vibrations_per_cm": [1339, 1391, 2952, 3813], "bonded_neighbours_Å": {"H110": "O136 0.96", "O136": "H110 0.96, C134 1.43"}, "bader_charges_e": {"H110": 0.55, "O136": -1.11}, "homo_lumo_gap_eV": {"r²SCAN+rVV10": 6.3, "HSE06-D3(BJ)": 6.89}}]}, "structures": {"about": "Positions in Å of the reacting groups and the atoms that hold them, with the vacuum along +z. The slab is periodic in its plane, so two bonded atoms may be printed a cell apart. The minima and saddles are r²SCAN+rVV10's.", "the path's start": "Zr94 1.71 2.81 15.61; Zr97 3.83 5.55 15.99; Zr99 -1.32 5.43 15.83; O103 0.37 4.25 16.35; O105 2.19 6.45 16.84; H110 0.56 4.51 17.33; O114 2.85 4.00 17.24; H117 3.43 3.32 17.61; Ti121 2.46 5.66 18.78; C122 0.04 8.28 19.41; C123 1.48 8.35 19.92; C124 1.55 8.80 21.37; O125 2.11 7.09 19.79; H126 0.03 7.82 18.42; H127 -0.58 7.68 20.07; H128 -0.38 9.28 19.34; H129 2.03 9.06 19.29; H130 1.02 8.09 22.01; H131 2.58 8.86 21.70; H132 1.09 9.78 21.48; C133 -0.26 2.89 19.49; C134 -0.30 4.42 19.59; C135 -0.10 4.87 21.03; O136 0.66 4.99 18.71; H137 -0.20 2.56 18.45; H138 0.61 2.49 20.00; H139 -1.16 2.46 19.94; H140 -1.28 4.76 19.25; H141 -0.22 5.95 21.12; H142 -0.83 4.38 21.67; H143 0.91 4.62 21.37; C144 3.13 2.60 21.50; C145 3.36 3.06 20.07; C146 4.77 2.67 19.61; O147 3.13 4.45 19.98; H148 3.31 1.53 21.59; H149 3.81 3.13 22.17; H150 2.11 2.81 21.82; H151 2.64 2.54 19.41; H152 5.52 3.02 20.33; H153 5.03 3.11 18.64; H154 4.84 1.58 19.54; C155 6.21 5.77 19.56; C156 5.40 6.82 18.81; C157 4.97 7.92 19.76; O158 4.30 6.24 18.08; H159 7.07 6.26 20.02; H160 6.59 4.99 18.91; H161 5.60 5.32 20.34; H162 6.06 7.27 18.06; H163 5.87 8.42 20.13; H164 4.36 8.68 19.26; H165 4.41 7.53 20.60", "the saddle": "Zr94 1.66 2.85 15.63; Zr97 3.84 5.54 15.96; Zr99 -1.28 5.40 15.83; O103 0.36 4.24 16.39; O105 2.22 6.46 16.86; H110 0.54 4.56 17.58; O114 2.89 4.03 17.27; H117 3.46 3.33 17.59; Ti121 2.56 5.66 18.76; C122 0.06 8.26 19.40; C123 1.49 8.31 19.92; C124 1.56 8.75 21.37; O125 2.11 7.05 19.78; H126 0.05 7.80 18.41; H127 -0.58 7.67 20.06; H128 -0.35 9.27 19.33; H129 2.05 9.02 19.29; H130 1.02 8.04 22.01; H131 2.60 8.80 21.71; H132 1.11 9.74 21.49; C133 -0.21 2.83 19.47; C134 -0.28 4.35 19.56; C135 -0.05 4.83 20.98; O136 0.67 4.95 18.66; H137 -0.18 2.49 18.43; H138 0.68 2.45 19.96; H139 -1.09 2.39 19.94; H140 -1.26 4.68 19.22; H141 -0.19 5.91 21.06; H142 -0.77 4.34 21.64; H143 0.96 4.60 21.30; C144 3.18 2.57 21.48; C145 3.42 3.04 20.06; C146 4.83 2.69 19.61; O147 3.16 4.43 19.97; H148 3.37 1.50 21.57; H149 3.85 3.10 22.16; H150 2.15 2.76 21.80; H151 2.71 2.52 19.39; H152 5.57 3.04 20.33; H153 5.09 3.13 18.64; H154 4.93 1.60 19.53; C155 6.25 5.80 19.58; C156 5.44 6.84 18.83; C157 4.99 7.94 19.78; O158 4.34 6.25 18.11; H159 7.12 6.29 20.04; H160 6.64 5.02 18.92; H161 5.65 5.35 20.37; H162 6.09 7.29 18.08; H163 5.88 8.45 20.16; H164 4.38 8.69 19.27; H165 4.42 7.54 20.62", "the path's end": "Zr94 1.65 2.87 15.64; Zr97 3.84 5.54 15.95; Zr99 -1.27 5.39 15.83; O103 0.36 4.24 16.37; O105 2.23 6.46 16.87; H110 0.54 4.58 17.68; O114 2.89 4.05 17.28; H117 3.46 3.33 17.60; Ti121 2.59 5.67 18.75; C122 0.05 8.24 19.40; C123 1.48 8.31 19.91; C124 1.55 8.76 21.36; O125 2.12 7.05 19.78; H126 0.04 7.78 18.40; H127 -0.58 7.64 20.05; H128 -0.37 9.24 19.33; H129 2.04 9.02 19.28; H130 1.03 8.05 22.00; H131 2.59 8.83 21.69; H132 1.09 9.74 21.47; C133 -0.19 2.81 19.48; C134 -0.27 4.33 19.58; C135 -0.04 4.82 21.00; O136 0.67 4.95 18.68; H137 -0.17 2.48 18.44; H138 0.72 2.44 19.97; H139 -1.06 2.36 19.97; H140 -1.27 4.66 19.25; H141 -0.19 5.89 21.08; H142 -0.73 4.31 21.67; H143 0.98 4.60 21.31; C144 3.22 2.59 21.49; C145 3.45 3.05 20.06; C146 4.86 2.71 19.61; O147 3.18 4.44 19.97; H148 3.42 1.52 21.58; H149 3.89 3.13 22.17; H150 2.20 2.78 21.82; H151 2.74 2.53 19.40; H152 5.60 3.07 20.32; H153 5.10 3.15 18.63; H154 4.96 1.62 19.53; C155 6.28 5.83 19.58; C156 5.45 6.86 18.84; C157 5.00 7.96 19.79; O158 4.36 6.26 18.12; H159 7.15 6.32 20.03; H160 6.66 5.05 18.92; H161 5.69 5.37 20.37; H162 6.10 7.32 18.09; H163 5.88 8.47 20.18; H164 4.38 8.71 19.29; H165 4.43 7.55 20.63"}, "notes_on_the_results": {"doubts": ["In the saddle the molecule comes within 2.4 Å of its periodic image, so the values are those of a crowded layer.", "This path's product lies 1.3 eV above the lowest that was found in r²SCAN+rVV10, so the rise to it is this path's alone, and the step's may be far lower."]}, "run_times": ["search for the step's paths with the learned potential PET-MAD and D3(BJ) (165 atoms): 11,319 s on 16 vCPUs (AMD EPYC).", "first guesses at the step's saddles with the learned potential PET-MAD and D3(BJ) (165 atoms): 1,110 s on 16 vCPUs (AMD EPYC).", "searches for saddles and their ends with a learned potential, and not DFT, 3 runs (165 atoms): 31 to 240 s each on one shared H100.", "turning groups about their bonds, with no energies: 5 s on 4 vCPUs (AMD EPYC).", "relaxations with a learned potential, and not DFT, 2 runs (153 to 165 atoms): 62 to 75 s each on one shared H100.", "checks of the proposed structures with the learned potential PET-MAD and D3(BJ), 2 runs (165 atoms): 101 to 494 s each on 8 vCPUs (AMD EPYC, Intel Xeon).", "r²SCAN+rVV10 relaxation in our DFT code, with the learned potential PET-MAD choosing the steps, 10 runs (120 to 165 atoms): 42 to 158 s each on 16 vCPUs (AMD EPYC, Intel Xeon).", "r²SCAN+rVV10 single point in our DFT code, with a search for lower electronic states, 13 runs (120 to 165 atoms): 88 to 270 s each on 16 vCPUs (AMD EPYC, Intel Xeon).", "r²SCAN+rVV10 relaxation of a molecule in our DFT code, with the learned potential PET-MAD choosing the steps (45 atoms): 53 s on 16 vCPUs (AMD EPYC).", "r²SCAN+rVV10 single point of a molecule in our DFT code, with a search for lower electronic states (45 atoms): 74 s on 16 vCPUs (AMD EPYC).", "r²SCAN+rVV10 search for saddles and their ends in our DFT code, with the learned potential PET-MAD choosing the steps (165 atoms): 1,836 s on 16 vCPUs (AMD EPYC).", "search for the lowest product with the learned potential PET-MAD and D3(BJ) (165 atoms): 1,468 s on 16 vCPUs (AMD EPYC).", "r²SCAN+rVV10 relaxation of a molecule in our DFT code, with the learned potential PET-MAD choosing the steps, 2 runs (12 atoms): 38 to 48 s each on 8 vCPUs (AMD EPYC, Intel Xeon).", "r²SCAN+rVV10 single point of a molecule in our DFT code, with a search for lower electronic states, 2 runs (12 atoms): 38 to 52 s each on 8 vCPUs (AMD EPYC, Intel Xeon).", "rev-vdW-DF2 single point in our DFT code, with a search for lower electronic states, 2 runs (120 to 153 atoms): 46 to 53 s each on 16 vCPUs (AMD EPYC).", "RPBE single point in our DFT code, with a search for lower electronic states, 2 runs (120 to 153 atoms): 32 to 69 s each on 16 vCPUs (AMD EPYC, AMD EPYC 9755).", "HSE06-D3(BJ) single point in our DFT code, with a search for lower electronic states (153 atoms): 491 s on 16 vCPUs (Intel Xeon).", "ωB97M-V single point in our DFT code, with a search for lower electronic states (153 atoms): 1,209 s on 16 vCPUs (AMD EPYC).", "rev-vdW-DF2 single point of a molecule in our DFT code, with a search for lower electronic states (45 atoms): 37 s on 16 vCPUs (AMD EPYC).", "RPBE single point of a molecule in our DFT code, with a search for lower electronic states (45 atoms): 30 s on 16 vCPUs (AMD EPYC).", "HSE06-D3(BJ) single point of a molecule in our DFT code, with a search for lower electronic states (45 atoms): 26 s on one H200.", "ωB97M-V single point of a molecule in our DFT code, with a search for lower electronic states (45 atoms): 27 s on one H200.", "rev-vdW-DF2 single point of a molecule in our DFT code, with a search for lower electronic states (12 atoms): 21 s on 8 vCPUs (Intel Xeon).", "RPBE single point of a molecule in our DFT code, with a search for lower electronic states (12 atoms): 21 s on 8 vCPUs (Intel Xeon).", "HSE06-D3(BJ) single point of a molecule in our DFT code, with a search for lower electronic states (12 atoms): 25 s on 8 vCPUs (Intel Xeon).", "ωB97M-V single point of a molecule in our DFT code, with a search for lower electronic states (12 atoms): 72 s on 8 vCPUs (Intel Xeon).", "HSE06-D3(BJ) single point in our DFT code, with a search for lower electronic states (120 atoms): 15 s on one H100.", "ωB97M-V single point in our DFT code, with a search for lower electronic states (120 atoms): 39 s on one H200.", "rev-vdW-DF2 single points on 4 structures in our DFT code, with a search for lower electronic states (165 atoms): 196 s on 16 vCPUs (AMD EPYC).", "RPBE single points on 4 structures in our DFT code, with a search for lower electronic states (165 atoms): 149 s on 16 vCPUs (AMD EPYC).", "HSE06-D3(BJ) single points on 4 structures in our DFT code, with a search for lower electronic states (165 atoms): 3,197 s on 16 vCPUs (AMD EPYC 9755).", "ωB97M-V single points on 4 structures in our DFT code, with a search for lower electronic states (165 atoms): 12,939 s on 16 vCPUs (Intel Xeon).", "r²SCAN+rVV10 force constants by finite differences in our DFT code, 6 runs (45 to 165 atoms): 291 to 1,819 s each on 16 vCPUs (AMD EPYC, Intel Xeon).", "r²SCAN+rVV10 force constants by finite differences in our DFT code (12 atoms): 103 s on 8 vCPUs (Intel Xeon)."]}